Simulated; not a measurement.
{"formula": "DyCuOSe", "space_group": "P4/nmm", "property": "refractive index and optical absorption", "method": {"name": "r²SCAN by independent particles, moved to HSE06's gap, without excitons, local fields, phonons or spin–orbit coupling", "program": "our DFT code"}, "notes": ["The 4f electrons of Dy are held in the core, so every transition from or to them is missing, and the real crystal can absorb light below these onsets.", "The onsets share the error of HSE06's gap. In our tests on 80 compounds of Cu or Ag, HSE06 missed the measured gap by 0.35 eV on average, and was usually too narrow.", "The remaining notes are on the crystal's structure and ground state.", "Dy is calculated as trivalent, with its 4f electrons held in the core, so their moment and levels are left out. Its PAW file is pslibrary's, regenerated with an added f projector that was set by agreement with VASP.", "r²SCAN puts Cu's and Ag's filled d levels too high, so such a compound's gap is typically 0.6 to 1.1 eV too narrow, and can close."], "values": {"refractive_index_at_long_wavelengths": 2.58, "electronic_permittivity": 6.68, "refractive_index_at_589_nm": 2.76, "refractive_index_at_589_nm_by_polarisation": {"across c": 2.81, "along c": 2.67}, "birefringence_at_long_wavelengths": 0.083, "birefringence_at_589_nm": 0.137, "abbe_number": null, "onset_of_direct_absorption_at_1_per_μm_eV": 2.45, "onset_above_band_gap_eV": 0.05, "onset_of_direct_absorption_at_10_per_μm_eV": 3.53, "direct_absorption_at_589_nm_per_μm": 0, "efficiency_of_an_ideal_solar_cell_0.5_μm_thick_by_direct_absorption_percent": 12.7}, "structure": {"origin_choice": 2, "cell": {"a": 3.861, "c": 8.726}, "sites": [["Dy", "2c", 0.25, 0.25, 0.3716], ["Cu", "2a", 0.75, 0.25, 0], ["O", "2b", 0.75, 0.25, 0.5], ["Se", "2c", 0.25, 0.25, 0.8177]], "relaxed_in": "r²SCAN", "starting_structure": "a calculated one from the Materials Project"}, "ground_state": {"method": "r²SCAN", "program": "our DFT code", "energy_above_hull_meV_per_atom": 10, "magnetic_order_without_4f_moments": "none"}, "notes_on_the_results": {"notes": ["Every transition is moved up by 0.67 eV, which makes the least direct gap 2.40 eV, as in HSE06. That is also its band gap.", "The transition across r²SCAN's least direct gap, at Γ, is allowed: its Kane energy 2|p|²/m is 2.66 eV, as a mean over polarisations (4.0 across c and 0.00 along c). That is summed over the 2 transitions within about 0.03 eV of the lowest.", "Some polarisation reaches 1 per μm at 2.42 eV, and at 3.17 eV all of them do, a spread of 0.74 eV. By axis, it is first reached at 2.42 eV across c and 3.17 eV along c.", "Up to 9 eV, the mean ε₂, smoothed, has peaks of 8.6 at 4.9 eV, 7.5 at 5.7 eV and 12 at 7.0 eV.", "The mean index rises by 0.1857 from 656 to 486 nm, for an Abbe number of 9.5, which doesn't count, since the crystal absorbs at or near those wavelengths.", "Sunlight (AM1.5G) offers 7.5 mA/cm² above the band gap of 2.40 eV, of which a film 500 nm thick on a mirror, with no reflection at its front, absorbs 6.6. With only the radiative loss of a perfect absorber with that gap, a film's efficiency would be 12.7%."], "on_the_method": {"known_error": "We have no test with 4f electrons held in the core, and in our tests on 54 other crystals with direct gaps over 1.2 eV, it missed the refractive index measured below the gap by 3% on average."}}, "run_times": {"this_property": ["Our DFT code, HSE06 single point with band energies (8 atoms, 72 k-points, bands at 2 k-points): 37 s on 16 vCPUs (AMD EPYC).", "Our DFT code, r²SCAN single point with independent-particle optics, 2 runs (8 atoms, 128 k-points): 11 s (1 k-point for the optics, 23 empty bands) and 93 s (38 empty bands) on 4 vCPUs (AMD EPYC).", "Together these used 17 vCPU-minutes."]}}